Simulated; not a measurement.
{"formula": "Ba2AlNbO6", "space_group": "Fm-3m", "property": "large polarons", "method": {"name": "r²SCAN, by Fröhlich's model and Feynman's solution of it, from the band masses, the Born charges and the vibrations at Γ", "program": "dft", "known_error": "In our tests on six simple semiconductors and halides, the electrons' coupling lay within 20% of the value that follows from measurements in five (listed by Devreese, arXiv:cond-mat/0004497) and was half of it in CuCl (whose measured phonon we took from memory), and holes, edges of d or f bands and compounds of Pb, Bi or Po weren't tested."}, "notes": ["Masses are in electron masses, at the polar phonons' energy from each band edge, and α is the Fröhlich coupling. The model leaves out short-range forces, which can trap a carrier whatever its α.", "The remaining notes are on the crystal's structure and ground state.", "In a wide-gap oxide of Ti, V, Nb, Ta, Mo or W, the gap in r²SCAN is typically 0 to 15% below the measured edge of absorption, by our tests."], "caution": "Some of these results are doubtful; see the notes after them.", "structure": {"cell": {"a": 7.976}, "sites": [["Ba", "8c", 0.25, 0.25, 0.25], ["Al", "4a", 0, 0, 0], ["Nb", "4b", 0.5, 0.5, 0.5], ["O", "24e", 0.2476, 0, 0]], "relaxed_in": "r²SCAN", "starting_structure": "a calculated one from the Alexandria database"}, "values": {"electron_frohlich_coupling": 3.12, "electron_polaron_binding_meV": 259, "electron_polaron_mass_m_e": 2.9, "hole_frohlich_coupling": 3.3, "hole_polaron_binding_meV": 274, "hole_polaron_mass_m_e": 3.9, "mean_longitudinal_polar_phonon_meV": 79}, "ground_state": {"method": "r²SCAN", "program": "dft", "energy_above_hull_meV_per_atom": 10, "magnetic_order": "none"}, "notes_on_the_results": {"notes": ["ε∞ is 4.53 and ε₀ is 28.0, and 1/ε∞ − 1/ε₀, as a mean over directions, is 0.185. The longitudinal polar modes that screen most lie between 65 and 84 meV.", "Electrons, at Γ: the conductivity mass is 1.3, and α uses ⟨√m⟩² = 1.6, over 3 bands. Summed over the polar modes, α is 3.12, and with a mean phonon of 79 meV the length √(ħ/2mω) is 5.4 Å. That is only a few atomic spacings, so the model's values are rough, and the carrier may well trap itself and hop. The polaron is bound by 259 meV, and its mass is 2.9. With the band's anisotropy, the coupling is taken to add to the polaron's mass as α = 3.68 would in a round band. The bands' mixing, which is left out, would make the polaron heavier. By direction and band, the masses run from about 0.74 to 23 or more, so one mass stands for them only roughly. At 0.79 Å⁻¹ from this edge the band is still within 0.03 eV of it, where even the heaviest fitted mass would put it 0.10 eV away. So the band is flatter along that way than the model takes it to be, or has another valley there, and these carriers' values are rough.", "Holes, at Γ: the conductivity mass is 1.8, and α uses ⟨√m⟩² = 1.8, over 3 bands. Summed over the polar modes, α is 3.30, and with a mean phonon of 79 meV the length √(ħ/2mω) is 5.1 Å. The polaron is bound by 274 meV, and its mass is 3.9. The bands' mixing, which is left out, would make the polaron heavier. By direction and band, the masses run from about 0.86 to 15 or more, so one mass stands for them only roughly. So heavy a carrier, with so short a length, may really be a small polaron, which this model doesn't describe."]}, "run_times": {"this_property": ["r²SCAN DFPT Γ-point phonons, permittivity and Born charges with their ground state (10 atoms, 4×4×4 k-mesh, further k-points of its own for the field's response): 22 s on 4 vCPUs (AMD EPYC).", "r²SCAN single point with band energies (10 atoms, 4×4×4 k-mesh, bands at 49 k-points): 10 s on 4 vCPUs (Intel Xeon).", "Together these used 2.1 vCPU-minutes."]}}